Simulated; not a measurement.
{"formula": "Ra2EuMoO6", "space_group": "Fm-3m", "property": "magnetic ground state among collinear orders", "method": {"name": "r²SCAN", "program": "dft", "known_error": "On compounds whose moments are Eu's in our tests, it told rightly whether a magnet has a net moment or is an antiferromagnet in 40 of 65, gave a net moment to 25 of the 51 antiferromagnets, and gave moments to all 6 that have no magnetic order."}, "notes": ["The moments are spins alone, and a site's is that within a sphere whose radius is about 0.4 of its atom's shortest bond.", "The values with spin–orbit coupling rest on a further run, with no atom moved and the spins started along c. All the others leave it out.", "The polarisation is averaged over about 0.1 eV.", "Nearly all the compounds of Ra from which the hull is built are copies of like elements' compounds, so a missing competing phase is likelier than usual.", "r²SCAN can make the volume of a compound of divalent Eu 5% too small. It also binds trivalent Eu too weakly, by about 0.6 eV for each Eu atom beyond its usual error, in our test against measurement.", "r²SCAN can choose the wrong magnetic order in a metal."], "caution": "Some of these results are doubtful; see the notes after them.", "values": {"magnetic_order": "ferromagnetic", "kind_of_order_is_decided_in_this_method": true, "net_moment_μB_per_formula_unit": 7.0, "magnetisation_T": 0.51, "site_moments_μB": {"Eu": 6.33, "Mo": 0.27}, "spin_polarisation_at_fermi_level_percent": 100, "whole_band_gap_of_the_insulating_spin_eV": 2.87, "with_spin_orbit": {"sizes_of_spin_moments_μB": {"Eu": 6.29, "Mo": 0.27}, "net_spin_moment_μB_per_formula_unit": 6.97}, "without_it_on_the_same_k_points": {"sizes_of_spin_moments_μB": {"Eu": 6.33, "Mo": 0.27}, "net_spin_moment_μB_per_formula_unit": 7.0}, "list_of_orders": [{"order": "parallel spins", "energy_meV_per_magnetic_atom": 0}, {"order": "spins opposed in 2/3 of the Eu–Eu pairs at 6.08 Å", "energy_meV_per_magnetic_atom": 28}, {"order": "spins opposed in half of the Eu–Eu pairs at 6.08 Å", "energy_meV_per_magnetic_atom": 41}]}, "structure": {"cell": {"a": 8.602}, "sites": [["Ra", "8c", 0.25, 0.25, 0.25], ["Eu", "4a", 0, 0, 0], ["Mo", "4b", 0.5, 0.5, 0.5], ["O", "24e", 0.2735, 0, 0]], "relaxed_in": "r²SCAN", "starting_structure": "a guess, made by putting other elements into another crystal's structure, with its cell estimated from like compounds, by learned potentials and a fit to DFT's volumes"}, "ground_state": {"method": "r²SCAN", "program": "dft", "energy_above_hull_meV_per_atom": 0}, "notes_on_the_results": {"notes": ["By their coarse meshes of k-points, the list's energies can be several meV off.", "Its Eu has a moment of about 6 μB, which marks it as trivalent, or nearly so. The real trivalent ion has no moment in its ground state, since its orbital moment, which is left out here, cancels its spin. r²SCAN also puts its one empty majority-spin 4f level at or just above the Fermi level, which closes any real gap or makes it far too narrow.", "This is the lowest state found from 11 collinear starts. The list's distances and energies, per Eu, are from rougher runs with fewer k-points, on one structure close to the final one. With the two compared states relaxed and with the full k-points, the best other state (spins opposed in 1/4 of the pairs at 6.08 Å) lies 21 meV per Eu higher.", "It is a half-metal, with its gap in the minority spin. r²SCAN puts europium's filled 4f states too high, which often closes a gap, and then makes its magnetic order and spin polarisation unreliable. In that functional the crystal's electrons nearly fill whole bands, so the real one may well be a semiconductor."]}}